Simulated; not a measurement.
{"formula": "Nb2RhIr5", "space_group": "Pbam", "property": "optical response and colour of a metal", "method": {"name": "r²SCAN", "program": "dft", "known_error": "In our tests on 21 metals, its reflectance near 633 nm missed the measured one by 4 percentage points in the median, but by 19 to 28 in copper, TiN and AuAl₂, and in an earlier test by 38 in VN."}, "notes": ["The spectrum is that of independent particles, without local fields or spin–orbit coupling. The free electrons' damping isn't calculated, but taken as 0.1 eV. The transitions between bands are smeared by 0.1 eV, and their lifetimes, which would smooth peaks and dips, are left out.", "A reflectance is a flat surface's at normal incidence, and the colour is that of its mirror reflection in daylight. They and ε are means over polarisations. The film is free-standing and has that mean ε, and the sunlight is AM1.5G. The sphere is far smaller than the wavelength, and a value for a range is a mean over photon energy.", "The lowest plasmon is taken as the first energy at which ε₁ rises through zero with an ε₂ under 2, or under 5 if that zero is sharp. The strongest peak of energy loss can lie far higher. Over 8 eV ε₁ often grazes zero, so the plasmon can be many eV wide, and another zero could have counted. Its energy hasn't been tested against measurement."], "structure": {"cell": {"a": 5.502, "b": 11.01, "c": 3.899}, "sites": [["Nb", "4g", 0.2499, 0.1247, 0], ["Rh", "2b", 0, 0, 0.5], ["Ir", "2d", 0, 0.5, 0.5], ["Ir", "4g", 0.2502, 0.3748, 0], ["Ir", "4h", 0.0007, 0.749, 0.5]], "relaxed_in": "r²SCAN", "starting_structure": "a calculated one from the Alexandria database"}, "values": {"unscreened_plasma_energy_of_free_electrons_eV": 5.08, "least_unscreened_plasma_energy_over_polarisations_eV": 4.66, "polarisation_of_plasmon_and_onset": "along a", "lowest_plasmon_eV": 13.44, "interband_onset_eV": null, "reflectance_percent": {"450 nm": 66, "550 nm": 62, "633 nm": 63, "650 nm": 62}, "permittivity_at_633_nm": {"ε1": 20, "ε2": 46}, "interband_ε2": {"0.5 eV": 18, "0.75 eV": 25, "1 eV": 37, "1.25 eV": 39, "1.5 eV": 27, "2 eV": 46, "3 eV": 40, "5 eV": 12}, "colour_CIELAB": {"L*": 83, "a*": 2, "b*": -3, "C*": 3}, "sunlight_absorbed_by_an_opaque_piece_percent": 38, "daylight_through_a_10_nm_film_percent": 8, "width_of_hyperbolic_range_eV": 0.0, "absorption_of_a_small_sphere_in_water_um2_per_um3": {"400 to 700 nm": 5.6, "700 to 1350 nm": 2.8}, "mean_interband_ε2_from_800_to_2500_nm": 30}, "ground_state": {"method": "r²SCAN", "program": "dft", "energy_above_hull_meV_per_atom": 6, "magnetic_order": "none"}, "notes_on_the_results": {"notes": ["The free electrons' plasma energy is 5.08 eV (5.3 along a, 4.7 along b and 5.3 along c). The plasmon is given for light polarised along a, where the crystal conducts best. That polarisation's ε₁ first rises through zero at 0.72 eV, but with an ε₂ of 29 that is too damped to count as a plasmon. The lowest zero that is sharp, or has little loss, is the plasmon at 13.44 eV.", "Up to 8 eV, the mean ε₂ of the transitions between bands has local peaks of 43 at 1.1 eV and 47 at 2.7 eV. For light polarised along a, the ε₂ of the transitions between bands is already over 1 at 0.3 eV, the lowest energy that is looked at, so no onset is given. A clear window, in which it stays under 1 just above the plasmon, is looked for only where the plasmon lies under 5 eV.", "Between 0.5 and 5 eV, a small sphere of it in water absorbs with its most prominent peak at 1.40 eV, where its cross-section for each volume is 3.9 μm² per μm³ and ε is 12 + 28i for the polarisation that absorbs most. By 5 eV that cross-section has risen further, to 31. The sphere's plasmon needs ε₁ near −3.5 and a small ε₂.", "From 2.75 eV to 2.80 eV, ε₁ is negative for one polarisation and positive for another. But to count as hyperbolic it has to be larger in size than ε₂ in both, and no such range is 0.05 eV wide. Within that stretch it comes nearest at 2.77 eV, where ε is −1.5 + 46i along a, −1.0 + 47i along b and 1.8 + 46i along c."]}, "run_times": {"this_property": ["r²SCAN single point with independent-particle optics (16 atoms, 252 k-points, 126-point k-mesh for the optics, 285 bands, k·p interpolation between the k-points): 6.7 min on 4 vCPUs (Intel Xeon)."]}}